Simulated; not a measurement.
{"formula": "La4Ir2Ag5", "space_group": "P2/m", "property": "relaxed structure and formation energy", "method": {"name": "r²SCAN", "program": "our DFT code", "known_error": "On alloys and other crystals with few anions or none in our tests, it missed measured formation enthalpies by 0.05 eV per atom and volumes by 1.5% on average. Its competing phases and elements may have used any of our builds. Put on one zero, their energies agreed within 0.13 meV per atom in nine of ten, but about one magnetic run in fifty ended in another state."}, "notes": ["A learned potential took the relaxation's first steps, and DFT finished it. No distortion of lower symmetry was looked for, except any that an order of spins or orbitals brings, so the crystal may be unstable against one.", "The values with spin–orbit coupling rest on a further run, with no atom moved. All the others leave it out. In our tests on six compounds, our DFT code and VASP differed by 0.01 eV per atom on average in the coupling's effect on the formation energy.", "The hull is built from a list of measured and predicted phases of these elements, in the same method. Most of those were relaxed by a learned potential and then loosely by DFT, which in a few left the potential's cell as it was.", "In our tests the cohesive energies of 22 transition metals missed by 0.4 eV per atom on average, and a compound carries its elements' errors in proportion.", "The states at the Fermi level are averaged over about 0.1 eV.", "A label such as La1 counts that element's sites, in the structure's order.", "The formation energy is relative to double hcp La, fcc Ir and fcc Ag.", "Our list of phases has no other structure of this formula, so none was compared."], "structure": {"cell": {"a": 7.531, "b": 3.938, "c": 9.213, "beta": 94.34}, "sites": [["La", "2m", 0.2744, 0, 0.5659], ["La", "2m", 0.3092, 0, 0.1453], ["Ir", "2n", 0.4305, 0.5, 0.3484], ["Ag", "1b", 0, 0.5, 0], ["Ag", "2n", 0.0428, 0.5, 0.322], ["Ag", "2n", 0.3083, 0.5, 0.854]], "relaxed_in": "r²SCAN", "before_relaxation": {"source": "a calculated one from the Alexandria database", "space_group": "P2/m", "cell": {"a": 7.623, "b": 3.948, "c": 9.221, "beta": 93.98}, "sites": [["La", "2m", 0.2768, 0, 0.568], ["La", "2m", 0.307, 0, 0.1462], ["Ir", "2n", 0.4276, 0.5, 0.3506], ["Ag", "1b", 0, 0.5, 0], ["Ag", "2n", 0.0423, 0.5, 0.3275], ["Ag", "2n", 0.3155, 0.5, 0.8575]]}}, "values": {"formation_energy_eV_per_atom": -0.424, "energy_above_hull_meV_per_atom": 55, "cohesive_energy_eV_per_atom": 4.45, "band_gap_eV": 0.0, "states_at_fermi_level_per_eV_per_atom": 0.44, "unenhanced_sommerfeld_coefficient_mJ_per_K2_per_mol_of_atoms": 1.03, "density_g_per_cm3": 9.02, "volume_Å3_per_atom": 24.77, "magnetic_order": "none", "formation_energy_with_spin_orbit_eV_per_atom": -0.413, "band_gap_with_spin_orbit_eV": 0.0, "states_at_fermi_level_with_spin_orbit_per_eV_per_atom": 0.45, "dimensions_of_bonding": 3, "is_polar": false, "nearest_neighbours_Å": {"Ag–Ag": 2.77, "Ir–Ag": 2.81, "La–Ir": 2.82}, "neighbours": {"La1": "4 Ir (2 at 3.03 and 2 at 3.10 Å), 6 Ag (2 at 3.30, 2 at 3.32 and 2 at 3.37 Å) and 5 La at 3.69 to 3.96 Å", "La2": "2 Ir at 2.82 Å (89° apart), 8 Ag at 3.26 to 3.49 Å and 5 La at 3.90 to 4.07 Å", "Ir": "2 Ag at 2.81 and 2.91 Å, 6 La (2 at 2.82, 2 at 3.03 and 2 at 3.10 Å) and 1 Ir at 2.91 Å", "Ag1": "4 Ag (2 at 2.77 and 2 at 2.96 Å) and 4 La at 3.26 Å", "Ag2": "1 Ir at 2.91 Å, 3 Ag (1 at 2.96, 1 at 2.99 and 1 at 3.39 Å) and 6 La (4 at 3.32 and 2 at 3.37 Å)", "Ag3": "2 Ag at 2.77 and 2.99 Å, 1 Ir at 2.81 Å and 6 La (2 at 3.30, 2 at 3.33 and 2 at 3.49 Å)"}, "lowest_mixture_of_other_formulas": [{"formula": "La14Ag51", "space_group": "P-6", "share_of_atoms": 0.479, "formation_energy_eV_per_atom": -0.253, "structure_is_from": "the Materials Project"}, {"formula": "La2IrAg", "space_group": "P2_1/m", "share_of_atoms": 0.315, "formation_energy_eV_per_atom": -0.613, "structure_is_by_analogy": true}, {"formula": "LaIr", "space_group": "P6_3/mmc", "share_of_atoms": 0.206, "formation_energy_eV_per_atom": -0.8, "structure_is_from": "Alexandria"}], "energy_above_that_mixture_meV_per_atom": 55}, "notes_on_the_results": {"notes": ["No lower state came from starting with parallel spins."]}, "run_times": {"relaxation_and_ground_state": ["The learned potential PET-MAD, first guess at the structure, which DFT may not use (11 atoms): 12 s on 4 vCPUs (Intel Xeon).", "Our DFT code, r²SCAN single point, 2 runs (11 atoms): 16 s (36 k-points, spin-polarised) and 21 s (120 k-points, light settings) on 4 vCPUs.", "Our DFT code, r²SCAN single point, 3 runs (11 atoms): from 12 s (120 k-points, spin-polarised, light settings) to 18 s (320 k-points) on 16 vCPUs (AMD EPYC), summing to 45 s.", "Our DFT code, r²SCAN relaxation (11 atoms, 140 k-points, 6 steps): 17 s on 16 vCPUs (AMD EPYC).", "Our DFT code, r²SCAN single point with band energies (11 atoms, 168 k-points, bands at 251 k-points): 21 s on 16 vCPUs (AMD EPYC).", "Our DFT code, r²SCAN single point with density of states (11 atoms, 72 k-points, 576-point k-mesh for the density of states): 12 s on 16 vCPUs (AMD EPYC).", "Our DFT code, r²SCAN+SOC single point with density of states (11 atoms, 72 k-points, 576-point k-mesh for the density of states): 55 s on 16 vCPUs (AMD EPYC).", "Together these used 43 vCPU-minutes."]}}